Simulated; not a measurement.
{"formula": "Mg2ZnWO6", "space_group": "R3", "property": "band gap", "method": {"name": "HSE06, without phonons or spin–orbit coupling, but for the values that name the coupling", "program": "dft"}, "notes": ["HSE06's band edges were sought on its k-mesh, at points where the ground state's bands lie at or near their edges, and where its own levels pointed to a narrower gap. So a place that symmetry doesn't fix is usually taken from those bands, and is only rough.", "The change that spin–orbit coupling makes to the gap is from HSE06 made self-consistent with it.", "Coordinates of k are in the reciprocal axes of the conventional cell."], "values": {"band_gap_eV": 4.56, "gap_type": "indirect", "valence_top_at": "near k = (0, 0, 0.57)", "conduction_bottom_at": "zone-boundary point k = (0.5, 0, 0.5)", "least_direct_gap_eV": 4.65, "least_direct_gap_at": "near k = (0, 0, 0.75)", "band_gap_with_spin_orbit_eV": 4.49, "least_direct_gap_with_spin_orbit_eV": 4.57}, "structure": {"cell": {"a": 5.162, "c": 13.83}, "sites": [["Mg", "3a", 0, 0, 0], ["Mg", "3a", 0, 0, 0.2954], ["Zn", "3a", 0, 0, 0.5401], ["W", "3a", 0, 0, 0.7924], ["O", "9b", 0.0162, 0.2977, 0.8912], ["O", "9b", 0.0361, 0.6914, 0.393]], "relaxed_in": "r²SCAN", "starting_structure": "a calculated one, made by putting other elements into a structure from the Materials Project or the Crystallography Open Database and relaxing it with the learned potential PET-OMat"}, "ground_state": {"method": "r²SCAN", "program": "dft", "energy_above_hull_meV_per_atom": 36, "band_gap_eV": 3.39, "band_gap_with_spin_orbit_eV": 3.32, "magnetic_order": "none"}, "notes_on_the_results": {"on_the_method": {"known_error": "In our tests on 35 oxides of early transition metals to which it gave over 4 eV, HSE06's gap was always wider than the measured one, mostly an edge of absorption, by 1.0 eV on average."}}, "run_times": {"this_property": ["HSE06 single point with band energies, 2 runs (10 atoms, bands at 4 k-points): 18 s (4×4×4 k-mesh) and 18 s (50 k-points) on 16 vCPUs (AMD EPYC).", "HSE06+SOC single point with band energies (10 atoms, 50 k-points, bands at 4 k-points): 83 s on 16 vCPUs (AMD EPYC).", "Together these used 32 vCPU-minutes."]}}